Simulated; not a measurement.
{"formula": "Y2RuIr3Ga4", "space_group": "P-4m2", "property": "plasma frequency and Fermi velocity", "method": {"name": "r²SCAN", "program": "The DFT code and BoltzTraP2 26.3.1", "known_error": "In our tests on 28 metals, its plasma frequencies missed the measured ones by 13% in the median and were mostly too high, most of all in the magnets Fe and FeSn, at 1.7 and 2.6 times the measured."}, "notes": ["BoltzTraP2 interpolated the bands from 288 irreducible k-points. The sums over the Fermi surface are at 300 K, without spin–orbit coupling. The plasma frequency is Drude's, unscreened. All electrons are taken to have one mean free path λ, which isn't calculated. Correlations that make electrons heavier are left out."], "values": {"plasma_frequency_eV": 3.6, "rms_fermi_velocity_1e5_m_per_s": 4.51, "resistivity_times_mean_free_path_1e-16_ohm_m2": 18.1, "lowest_plasma_frequency_eV": 2.8, "highest_plasma_frequency_eV": 3.94, "resistivity_times_mean_free_path_along_best_axis_1e-16_ohm_m2": 15.3, "resistivity_times_mean_free_path_along_worst_axis_1e-16_ohm_m2": 28.5}, "structure": {"cell": {"a": 4.298, "c": 9.763}, "sites": [["Y", "2g", 0, 0.5, 0.2272], ["Ru", "1a", 0, 0, 0], ["Ir", "1b", 0.5, 0.5, 0], ["Ir", "2g", 0, 0.5, 0.628], ["Ga", "1c", 0.5, 0.5, 0.5], ["Ga", "1d", 0, 0, 0.5], ["Ga", "2g", 0, 0.5, 0.8766]], "relaxed_in": "r²SCAN", "starting_structure": "a calculated one from the Alexandria database"}, "ground_state": {"method": "r²SCAN", "program": "dft", "energy_above_hull_meV_per_atom": 44, "magnetic_order": "none"}, "notes_on_the_results": {"notes": ["The plasma frequency is 3.94 eV in the ab plane and 2.80 along c, with a root mean square of 3.60. On their own k-mesh, these sums have 0.44 states per eV and atom at the Fermi level.", "The resistivity times λ is 15.3 × 10⁻¹⁶ Ω m² in the ab plane and 28.5 along c, with a harmonic mean of 18.1."]}, "run_times": {"this_property": ["r²SCAN single point with band energies (10 atoms, 256 k-points, bands at 50 k-points): 24 s on 4 vCPUs (AMD EPYC).", "r²SCAN single point with band energies, 4 runs (10 atoms, 256 k-points): from 11 s (bands at 288 k-points) to 31 s (bands at 320 k-points) on 16 vCPUs (AMD EPYC), summing to 81 s.", "BoltzTraP2, band interpolation and Boltzmann transport, 3 runs (10 atoms, 11 bands): from 5 s (50 irreducible k-points) to 6 s (288 irreducible k-points) on 4 vCPUs (AMD EPYC), summing to 16 s.", "Together these used 24 vCPU-minutes."]}}